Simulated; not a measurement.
{"series": "Ions by the loss of NEtMe from P(NEtMe)X2, in the gas", "what_changes": "the ligand X", "about": "These values are gathered from the members' own records, and the series may have further members that aren't given here. A pair of members is compared in the methods that have both. The methods disagree on it if two put it in opposite orders, each by more than any stated margin, and it's otherwise too close to tell if one is within that margin. Signs are counted likewise. A percentage is null where the mean size is within the margin. Agreement between methods doesn't show that they're right.", "quantities": [{"quantity": "the threshold at 0 K of dissociative attachment, with the electron on what is lost, in eV", "methods_and_checks": ["A threshold is the least energy that an electron has to bring for the parts at rest, with no barrier or resonance calculated, and a negative one means that the step gives out energy. Single points in PySCF, in a triple-zeta basis with diffuse functions (quadruple zeta for CCSD(T)), on ωB97X-D3(BJ) structures, with a shared spin–orbit shift and, unless the value is vertical, zero-point energy. A member may never have been made. Each ion has the lowest form that any start reached. Other isomers weren't searched for, and may lie lower. Thresholds of attachment aren't checked against measurements."], "members": [{"member": "e⁻ + PH2(NEtMe) → PH2 + NEtMe⁻ (X = H)", "ωB97M-V": 2.23, "PBE0-D3(BJ)": 2.15, "r²SCAN-D4": 1.94, "B2GP-PLYP-D3(BJ)": 2.16, "CCSD(T)": 2.15}, {"member": "e⁻ + PMe2(NEtMe) → PMe2 + NEtMe⁻ (X = Me)", "ωB97M-V": 2.4, "PBE0-D3(BJ)": 2.28, "r²SCAN-D4": 2.08, "B2GP-PLYP-D3(BJ)": 2.32, "CCSD(T)": 2.36}, {"member": "e⁻ + PCl2(NEtMe) → PCl2 + NEtMe⁻ (X = Cl)", "ωB97M-V": 2.55, "PBE0-D3(BJ)": 2.44, "r²SCAN-D4": 2.27, "B2GP-PLYP-D3(BJ)": 2.51, "CCSD(T)": 2.52}], "agreement": {"margin": 0.05, "all methods": {"on_each_member's_sign": {"agree": 3, "disagree": 0}, "on_each_pair's_order": {"agree": 3, "disagree": 0}}, "PBE0-D3(BJ) against ωB97M-V": {"on_each_member's_sign": {"agree": 3, "disagree": 0}, "on_each_pair's_order": {"agree": 3, "disagree": 0}, "mean_difference": -0.103, "mean_absolute_difference_as_percent_of_the_mean_size": 4.3, "mean_absolute_difference_in_changes_between_members_as_percent_of_their_mean_size": 12.5}, "r²SCAN-D4 against ωB97M-V": {"on_each_member's_sign": {"agree": 3, "disagree": 0}, "on_each_pair's_order": {"agree": 3, "disagree": 0}, "mean_difference": -0.297, "mean_absolute_difference_as_percent_of_the_mean_size": 12.4, "mean_absolute_difference_in_changes_between_members_as_percent_of_their_mean_size": 12.5}, "B2GP-PLYP-D3(BJ) against ωB97M-V": {"on_each_member's_sign": {"agree": 3, "disagree": 0}, "on_each_pair's_order": {"agree": 3, "disagree": 0}, "mean_difference": -0.0633, "mean_absolute_difference_as_percent_of_the_mean_size": 2.6, "mean_absolute_difference_in_changes_between_members_as_percent_of_their_mean_size": 12.5}, "CCSD(T) against ωB97M-V": {"on_each_member's_sign": {"agree": 3, "disagree": 0}, "on_each_pair's_order": {"agree": 3, "disagree": 0}, "mean_difference": -0.05, "mean_absolute_difference_as_percent_of_the_mean_size": 2.1, "mean_absolute_difference_in_changes_between_members_as_percent_of_their_mean_size": 15.6}}}, {"quantity": "the threshold at 0 K of dissociative ionisation, in eV", "methods_and_checks": ["A threshold is the least energy that an electron has to bring for the parts at rest, with no barrier or resonance calculated, and a negative one means that the step gives out energy. Single points in PySCF, in a triple-zeta basis with diffuse functions (quadruple zeta for CCSD(T)), on ωB97X-D3(BJ) structures, with a shared spin–orbit shift and, unless the value is vertical, zero-point energy. A member may never have been made. Each ion has the lowest form that any start reached. Other isomers weren't searched for, and may lie lower. The check that follows covers only the members that are marked as within it. On 16 measured thresholds of dissociative ionisation (of halomethanes, three hydrides and three carbonyls), ωB97M-V is off by a mean of 0.25 eV (2.1%), which passes the limit of 3% that was set beforehand, as do its trends."], "members": [{"member": "e⁻ + PH2(NEtMe) → PH2⁺ + NEtMe + 2 e⁻ (X = H)", "ωB97M-V": 12.48, "PBE0-D3(BJ)": 12.63, "r²SCAN-D4": 12.6, "B2GP-PLYP-D3(BJ)": 12.52, "CCSD(T)": 12.57}, {"member": "e⁻ + PMe2(NEtMe) → PMe2⁺ + NEtMe + 2 e⁻ (X = Me)", "ωB97M-V": 10.73, "PBE0-D3(BJ)": 10.75, "r²SCAN-D4": 10.63, "B2GP-PLYP-D3(BJ)": 10.81, "CCSD(T)": 10.93}, {"member": "e⁻ + PCl2(NEtMe) → PCl2⁺ + NEtMe + 2 e⁻ (X = Cl)", "ωB97M-V": 11.61, "PBE0-D3(BJ)": 11.64, "r²SCAN-D4": 11.46, "B2GP-PLYP-D3(BJ)": 11.67, "CCSD(T)": 11.73}], "agreement": {"margin": 0.05, "all methods": {"on_each_member's_sign": {"agree": 3, "disagree": 0}, "on_each_pair's_order": {"agree": 3, "disagree": 0}}, "PBE0-D3(BJ) against ωB97M-V": {"on_each_member's_sign": {"agree": 3, "disagree": 0}, "on_each_pair's_order": {"agree": 3, "disagree": 0}, "mean_difference": 0.0667, "mean_absolute_difference_as_percent_of_the_mean_size": 0.6, "mean_absolute_difference_in_changes_between_members_as_percent_of_their_mean_size": 7.4}, "r²SCAN-D4 against ωB97M-V": {"on_each_member's_sign": {"agree": 3, "disagree": 0}, "on_each_pair's_order": {"agree": 3, "disagree": 0}, "mean_difference": -0.0433, "mean_absolute_difference_as_percent_of_the_mean_size": 1.1, "mean_absolute_difference_in_changes_between_members_as_percent_of_their_mean_size": 15.4}, "B2GP-PLYP-D3(BJ) against ωB97M-V": {"on_each_member's_sign": {"agree": 3, "disagree": 0}, "on_each_pair's_order": {"agree": 3, "disagree": 0}, "mean_difference": 0.06, "mean_absolute_difference_as_percent_of_the_mean_size": 0.5, "mean_absolute_difference_in_changes_between_members_as_percent_of_their_mean_size": 2.3}, "CCSD(T) against ωB97M-V": {"on_each_member's_sign": {"agree": 3, "disagree": 0}, "on_each_pair's_order": {"agree": 3, "disagree": 0}, "mean_difference": 0.137, "mean_absolute_difference_as_percent_of_the_mean_size": 1.2, "mean_absolute_difference_in_changes_between_members_as_percent_of_their_mean_size": 6.3}}}, {"quantity": "the threshold at 0 K of dissociative attachment, with the electron on what remains, in eV", "methods_and_checks": ["A threshold is the least energy that an electron has to bring for the parts at rest, with no barrier or resonance calculated, and a negative one means that the step gives out energy. Single points in PySCF, in a triple-zeta basis with diffuse functions (quadruple zeta for CCSD(T)), on ωB97X-D3(BJ) structures, with a shared spin–orbit shift and, unless the value is vertical, zero-point energy. A member may never have been made. Each ion has the lowest form that any start reached. Other isomers weren't searched for, and may lie lower. Thresholds of attachment aren't checked against measurements."], "members": [{"member": "e⁻ + PH2(NEtMe) → PH2⁻ + NEtMe (X = H)", "ωB97M-V": 1.57, "PBE0-D3(BJ)": 1.5, "r²SCAN-D4": 1.32, "B2GP-PLYP-D3(BJ)": 1.62, "CCSD(T)": 1.56}, {"member": "e⁻ + PMe2(NEtMe) → PMe2⁻ + NEtMe (X = Me)", "ωB97M-V": 2.36, "PBE0-D3(BJ)": 2.3, "r²SCAN-D4": 2.13, "B2GP-PLYP-D3(BJ)": 2.38, "CCSD(T)": 2.36}, {"member": "e⁻ + PCl2(NEtMe) → PCl2⁻ + NEtMe (X = Cl)", "ωB97M-V": 1.49, "PBE0-D3(BJ)": 1.46, "r²SCAN-D4": 1.35, "B2GP-PLYP-D3(BJ)": 1.54, "CCSD(T)": 1.51}], "agreement": {"margin": 0.05, "all methods": {"on_each_member's_sign": {"agree": 3, "disagree": 0}, "on_each_pair's_order": {"agree": 2, "disagree": 0, "too_close_to_tell": 1}}, "PBE0-D3(BJ) against ωB97M-V": {"on_each_member's_sign": {"agree": 3, "disagree": 0}, "on_each_pair's_order": {"agree": 2, "disagree": 0, "too_close_to_tell": 1}, "mean_difference": -0.0533, "mean_absolute_difference_as_percent_of_the_mean_size": 3.0, "mean_absolute_difference_in_changes_between_members_as_percent_of_their_mean_size": 4.6}, "r²SCAN-D4 against ωB97M-V": {"on_each_member's_sign": {"agree": 3, "disagree": 0}, "on_each_pair's_order": {"agree": 2, "disagree": 0, "too_close_to_tell": 1}, "mean_difference": -0.207, "mean_absolute_difference_as_percent_of_the_mean_size": 11.4, "mean_absolute_difference_in_changes_between_members_as_percent_of_their_mean_size": 12.6}, "B2GP-PLYP-D3(BJ) against ωB97M-V": {"on_each_member's_sign": {"agree": 3, "disagree": 0}, "on_each_pair's_order": {"agree": 3, "disagree": 0}, "mean_difference": 0.04, "mean_absolute_difference_as_percent_of_the_mean_size": 2.2, "mean_absolute_difference_in_changes_between_members_as_percent_of_their_mean_size": 3.4}, "CCSD(T) against ωB97M-V": {"on_each_member's_sign": {"agree": 3, "disagree": 0}, "on_each_pair's_order": {"agree": 2, "disagree": 0, "too_close_to_tell": 1}, "mean_difference": 0.00333, "mean_absolute_difference_as_percent_of_the_mean_size": 0.6, "mean_absolute_difference_in_changes_between_members_as_percent_of_their_mean_size": 3.4}}}]}